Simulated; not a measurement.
{"formula": "Sr3Ag3In8", "space_group": "Immm", "property": "optical response and colour of a metal", "method": {"name": "r²SCAN", "program": "dft", "known_error": "In our tests on 21 metals, its reflectance near 633 nm missed the measured one by 4 percentage points in the median, but by 19 to 28 in copper, TiN and AuAl₂, and in an earlier test by 38 in VN."}, "notes": ["The spectrum is that of independent particles, without local fields or spin–orbit coupling. The free electrons' damping isn't calculated, but taken as 0.1 eV. The transitions between bands are smeared by 0.1 eV, and their lifetimes, which would smooth peaks and dips, are left out.", "A reflectance is a flat surface's at normal incidence, and the colour is that of its mirror reflection in daylight. They and ε are means over polarisations. The film is free-standing and has that mean ε, and the sunlight is AM1.5G. The sphere is far smaller than the wavelength, and a value for a range is a mean over photon energy. The dip is the lowest clear local minimum from 390 to 750 nm, and its place is only rough.", "r²SCAN puts the filled d bands of Ag too high, so any transitions from them begin too low, in a true metal by some tenths of an eV.", "The lowest plasmon is taken as the first energy at which ε₁ rises through zero with an ε₂ under 2, or under 5 if that zero is sharp. The strongest peak of energy loss can lie far higher. Over 8 eV ε₁ often grazes zero, so the plasmon can be many eV wide, and another zero could have counted. Its energy hasn't been tested against measurement."], "structure": {"cell": {"a": 4.799, "b": 10.915, "c": 13.82}, "sites": [["Sr", "2a", 0, 0, 0], ["Sr", "4i", 0, 0, 0.3038], ["Ag", "2d", 0.5, 0, 0.5], ["Ag", "4h", 0, 0.1846, 0.5], ["In", "8l", 0, 0.2883, 0.1297], ["In", "8l", 0, 0.3642, 0.3427]], "relaxed_in": "r²SCAN", "starting_structure": "a calculated one from the Alexandria database"}, "values": {"unscreened_plasma_energy_of_free_electrons_eV": 3.82, "least_unscreened_plasma_energy_over_polarisations_eV": 3.34, "polarisation_of_plasmon_and_onset": "along a", "lowest_plasmon_eV": 10.71, "interband_onset_eV": null, "reflectance_percent": {"450 nm": 64, "550 nm": 62, "633 nm": 62, "650 nm": 62}, "permittivity_at_633_nm": {"ε1": -4.9, "ε2": 27}, "dip_in_reflectance": {"wavelength_nm": 680, "reflectance_percent": 61}, "interband_ε2": {"0.5 eV": 32, "0.75 eV": 40, "1 eV": 48, "1.25 eV": 34, "1.5 eV": 31, "2 eV": 26, "3 eV": 12, "5 eV": 3.9}, "plasmonic_quality_−ε1/ε2_at_633_nm": 0.18, "colour_CIELAB": {"L*": 83, "a*": 1, "b*": -1, "C*": 2}, "sunlight_absorbed_by_an_opaque_piece_percent": 37, "daylight_through_a_10_nm_film_percent": 19, "width_of_hyperbolic_range_eV": 0.0, "absorption_of_a_small_sphere_in_water_um2_per_um3": {"400 to 700 nm": 13, "700 to 1350 nm": 4.1}, "mean_interband_ε2_from_800_to_2500_nm": 38}, "ground_state": {"method": "r²SCAN", "program": "dft", "energy_above_hull_meV_per_atom": 12, "magnetic_order": "none"}, "notes_on_the_results": {"notes": ["The free electrons' plasma energy is 3.82 eV (4.1 along a, 3.3 along b and 3.9 along c). The plasmon is given for light polarised along a, where the crystal conducts best. That polarisation's ε₁ first rises through zero at 0.73 eV, but with an ε₂ of 28 that is too damped to count as a plasmon. The lowest zero that is sharp, or has little loss, is the plasmon at 10.71 eV.", "Up to 8 eV, the mean ε₂ of the transitions between bands has a local peak of 52 at 0.9 eV. For light polarised along a, the ε₂ of the transitions between bands is already over 1 at 0.3 eV, the lowest energy that is looked at, so no onset is given. A clear window, in which it stays under 1 just above the plasmon, is looked for only where the plasmon lies under 5 eV.", "At 633 nm, by axis, ε is 0.63 + 30i along a, −5.3 + 24i along b and −10 + 27i along c. Depending on the polarisation, it reflects 60% along a, 61% along b and 66% along c, a contrast of 6 points.", "The absorption of a small sphere of it in water has no strong, clear peak between 0.5 and 5 eV, but rises to 135 μm² per μm³ by 5 eV. The sphere's plasmon needs ε₁ near −3.5 and a small ε₂.", "From 0.95 eV to 1.98 eV, ε₁ is negative for one polarisation and positive for another, and that is the widest of several such stretches. But to count as hyperbolic it has to be larger in size than ε₂ in both, and no such range is 0.05 eV wide. Within that stretch it comes nearest at 1.28 eV, where ε is 15 + 28i along a, −4.5 + 39i along b and −14 + 36i along c."]}, "run_times": {"this_property": ["r²SCAN single point with independent-particle optics (14 atoms, 160 k-points, 80-point k-mesh for the optics, 212 bands, k·p interpolation between the k-points): 3.2 min on 4 vCPUs (AMD EPYC)."]}}